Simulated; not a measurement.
{"series": "A molecule parts over two of the surface's atoms (the etchant: HX; the proton's relay: none; the surface: bare Cu₂O(111); the earlier steps: 1 × HX on one O; the atoms to which its halves are drawn: Cu and OH)", "what_changes": "the halogen X", "about": "These values are gathered from the members' own records, and the series may have further members that aren't given here. A pair of members is compared in the methods that have both. The methods disagree on it if two put it in opposite orders, each by more than any stated margin, and it's otherwise too close to tell if one is within that margin. Signs are counted likewise. A percentage is null where the mean size is within the margin. Agreement between methods doesn't show that they're right.", "quantities": [{"quantity": "the barrier from the lowest earlier minimum on the surface to the saddle, in eV", "methods_and_checks": ["Plane-wave PAW DFT on slabs in VASP 6.6.1, with no zero-point terms. A learned potential proposed the structures, r²SCAN+rVV10 converged them, and any other method is a single point on those. This sort of step hasn't been checked against measurements. Where 17 saddles from the same search were set against experiments, mostly for small molecules on silicon and metals, r²SCAN+rVV10's energy from the gas was off by 0.38 eV on average (70% of their mean size), and too low in 16. These checks, and any counts of repeated searches, are from calculations in our DFT code, another code. The quickest 26 of 28 steps that were searched afresh in both codes had the same sort of outcome, though in one a search found only a part of the path. Their r²SCAN+rVV10 barriers and other energies differed by a mean 0.018 eV (under 2%), and by at most 0.05 eV but for two reaction energies (0.13 and 0.28 eV), whose searches probably found different products. The other 2 weren't compared. RPBE has no dispersion term, so can put a state that dispersion binds, as it does a large adsorbed molecule, far too high. The methods' agreement is therefore also counted without it."], "members": [{"member": "F", "note": "The path rises with no saddle."}, {"member": "Cl", "note": "Its own record lists a doubt. Its path starts after some of the surface's atoms have changed their bonds, whose barrier wasn't calculated.", "r²SCAN+rVV10": 0.01, "HSE06-D3(BJ)": 0.01, "rev-vdW-DF2": 0.0, "RPBE": -0.01}, {"member": "Br", "note": "Its own record lists a doubt. Its path starts after some of the surface's atoms have changed their bonds, whose barrier wasn't calculated.", "r²SCAN+rVV10": 0.29, "HSE06-D3(BJ)": 0.22, "rev-vdW-DF2": 0.25, "RPBE": 0.17}], "agreement": {"margin": 0.03, "all methods but RPBE": {"on_each_member's_sign": {"agree": 1, "disagree": 0, "too_close_to_tell": 1}, "on_each_pair's_order": {"agree": 1, "disagree": 0}}, "all methods": {"on_each_member's_sign": {"agree": 1, "disagree": 0, "too_close_to_tell": 1}, "on_each_pair's_order": {"agree": 1, "disagree": 0}}, "HSE06-D3(BJ) against r²SCAN+rVV10": {"on_each_member's_sign": {"agree": 1, "disagree": 0, "too_close_to_tell": 1}, "on_each_pair's_order": {"agree": 1, "disagree": 0}, "mean_difference": -0.035, "mean_absolute_difference_as_percent_of_the_mean_size": 23.3, "mean_absolute_difference_in_changes_between_members_as_percent_of_their_mean_size": 25.0}, "rev-vdW-DF2 against r²SCAN+rVV10": {"on_each_member's_sign": {"agree": 1, "disagree": 0, "too_close_to_tell": 1}, "on_each_pair's_order": {"agree": 1, "disagree": 0}, "mean_difference": -0.025, "mean_absolute_difference_as_percent_of_the_mean_size": 16.7, "mean_absolute_difference_in_changes_between_members_as_percent_of_their_mean_size": 10.7}, "RPBE against r²SCAN+rVV10": {"on_each_member's_sign": {"agree": 1, "disagree": 0, "too_close_to_tell": 1}, "on_each_pair's_order": {"agree": 1, "disagree": 0}, "mean_difference": -0.07, "mean_absolute_difference_as_percent_of_the_mean_size": 46.7, "mean_absolute_difference_in_changes_between_members_as_percent_of_their_mean_size": 35.7}}}, {"quantity": "the largest rise on the whole way from the reactants to the products, any desorption included, in eV", "methods_and_checks": ["Plane-wave PAW DFT on slabs in VASP 6.6.1, with no zero-point terms. A learned potential proposed the structures, r²SCAN+rVV10 converged them, and any other method is a single point on those. This sort of step hasn't been checked against measurements. Where 17 saddles from the same search were set against experiments, mostly for small molecules on silicon and metals, r²SCAN+rVV10's energy from the gas was off by 0.38 eV on average (70% of their mean size), and too low in 16. These checks, and any counts of repeated searches, are from calculations in our DFT code, another code. The quickest 26 of 28 steps that were searched afresh in both codes had the same sort of outcome, though in one a search found only a part of the path. Their r²SCAN+rVV10 barriers and other energies differed by a mean 0.018 eV (under 2%), and by at most 0.05 eV but for two reaction energies (0.13 and 0.28 eV), whose searches probably found different products. The other 2 weren't compared. RPBE has no dispersion term, so can put a state that dispersion binds, as it does a large adsorbed molecule, far too high. The methods' agreement is therefore also counted without it."], "members": [{"member": "F", "note": "No saddle was found. Its own record lists a doubt. Its path starts with one bond already parted, for which no saddle was located.", "r²SCAN+rVV10": 1.25, "HSE06-D3(BJ)": 1.27, "rev-vdW-DF2": 1.17, "RPBE": 0.75}, {"member": "Cl", "note": "Its own record lists a doubt. Its path starts after some of the surface's atoms have changed their bonds, whose barrier wasn't calculated.", "r²SCAN+rVV10": 0.37, "HSE06-D3(BJ)": 0.45, "rev-vdW-DF2": 0.28, "RPBE": 0.01}, {"member": "Br", "note": "Its own record lists a doubt. Its path starts after some of the surface's atoms have changed their bonds, whose barrier wasn't calculated.", "r²SCAN+rVV10": 0.79, "HSE06-D3(BJ)": 0.71, "rev-vdW-DF2": 0.62, "RPBE": 0.17}], "agreement": {"margin": 0.03, "all methods but RPBE": {"on_each_member's_sign": {"agree": 3, "disagree": 0}, "on_each_pair's_order": {"agree": 3, "disagree": 0}}, "all methods": {"on_each_member's_sign": {"agree": 2, "disagree": 0, "too_close_to_tell": 1}, "on_each_pair's_order": {"agree": 3, "disagree": 0}}, "HSE06-D3(BJ) against r²SCAN+rVV10": {"on_each_member's_sign": {"agree": 3, "disagree": 0}, "on_each_pair's_order": {"agree": 3, "disagree": 0}, "mean_difference": 0.00667, "mean_absolute_difference_as_percent_of_the_mean_size": 7.5, "mean_absolute_difference_in_changes_between_members_as_percent_of_their_mean_size": 18.2}, "rev-vdW-DF2 against r²SCAN+rVV10": {"on_each_member's_sign": {"agree": 3, "disagree": 0}, "on_each_pair's_order": {"agree": 3, "disagree": 0}, "mean_difference": -0.113, "mean_absolute_difference_as_percent_of_the_mean_size": 14.1, "mean_absolute_difference_in_changes_between_members_as_percent_of_their_mean_size": 10.2}, "RPBE against r²SCAN+rVV10": {"on_each_member's_sign": {"agree": 2, "disagree": 0, "too_close_to_tell": 1}, "on_each_pair's_order": {"agree": 3, "disagree": 0}, "mean_difference": -0.493, "mean_absolute_difference_as_percent_of_the_mean_size": 61.4, "mean_absolute_difference_in_changes_between_members_as_percent_of_their_mean_size": 29.5}}}, {"quantity": "the saddle's energy from the gas, in eV", "methods_and_checks": ["Plane-wave PAW DFT on slabs in VASP 6.6.1, with no zero-point terms. A learned potential proposed the structures, r²SCAN+rVV10 converged them, and any other method is a single point on those. This sort of step hasn't been checked against measurements. Where 17 saddles from the same search were set against experiments, mostly for small molecules on silicon and metals, r²SCAN+rVV10's energy from the gas was off by 0.38 eV on average (70% of their mean size), and too low in 16. These checks, and any counts of repeated searches, are from calculations in our DFT code, another code. The quickest 26 of 28 steps that were searched afresh in both codes had the same sort of outcome, though in one a search found only a part of the path. Their r²SCAN+rVV10 barriers and other energies differed by a mean 0.018 eV (under 2%), and by at most 0.05 eV but for two reaction energies (0.13 and 0.28 eV), whose searches probably found different products. The other 2 weren't compared. RPBE has no dispersion term, so can put a state that dispersion binds, as it does a large adsorbed molecule, far too high. The methods' agreement is therefore also counted without it."], "members": [{"member": "F", "note": "The path rises with no saddle."}, {"member": "Cl", "note": "Its own record lists a doubt. Its path starts after some of the surface's atoms have changed their bonds, whose barrier wasn't calculated.", "r²SCAN+rVV10": -0.46, "HSE06-D3(BJ)": -0.53, "rev-vdW-DF2": -0.41, "RPBE": -0.01}, {"member": "Br", "note": "Its own record lists a doubt. Its path starts after some of the surface's atoms have changed their bonds, whose barrier wasn't calculated.", "r²SCAN+rVV10": -0.57, "HSE06-D3(BJ)": -0.77, "rev-vdW-DF2": -0.53, "RPBE": -0.09}], "agreement": {"margin": 0.03, "all methods but RPBE": {"on_each_member's_sign": {"agree": 2, "disagree": 0}, "on_each_pair's_order": {"agree": 1, "disagree": 0}}, "all methods": {"on_each_member's_sign": {"agree": 1, "disagree": 0, "too_close_to_tell": 1}, "on_each_pair's_order": {"agree": 1, "disagree": 0}}, "HSE06-D3(BJ) against r²SCAN+rVV10": {"on_each_member's_sign": {"agree": 2, "disagree": 0}, "on_each_pair's_order": {"agree": 1, "disagree": 0}, "mean_difference": -0.135, "mean_absolute_difference_as_percent_of_the_mean_size": 26.2, "mean_absolute_difference_in_changes_between_members_as_percent_of_their_mean_size": 118.2}, "rev-vdW-DF2 against r²SCAN+rVV10": {"on_each_member's_sign": {"agree": 2, "disagree": 0}, "on_each_pair's_order": {"agree": 1, "disagree": 0}, "mean_difference": 0.045, "mean_absolute_difference_as_percent_of_the_mean_size": 8.7, "mean_absolute_difference_in_changes_between_members_as_percent_of_their_mean_size": 9.1}, "RPBE against r²SCAN+rVV10": {"on_each_member's_sign": {"agree": 1, "disagree": 0, "too_close_to_tell": 1}, "on_each_pair's_order": {"agree": 1, "disagree": 0}, "mean_difference": 0.465, "mean_absolute_difference_as_percent_of_the_mean_size": 90.3, "mean_absolute_difference_in_changes_between_members_as_percent_of_their_mean_size": 27.3}}}, {"quantity": "the reaction energy, in eV", "methods_and_checks": ["Plane-wave PAW DFT on slabs in VASP 6.6.1, with no zero-point terms. A learned potential proposed the structures, r²SCAN+rVV10 converged them, and any other method is a single point on those. This sort of step hasn't been checked against measurements. Where 17 saddles from the same search were set against experiments, mostly for small molecules on silicon and metals, r²SCAN+rVV10's energy from the gas was off by 0.38 eV on average (70% of their mean size), and too low in 16. These checks, and any counts of repeated searches, are from calculations in our DFT code, another code. The quickest 26 of 28 steps that were searched afresh in both codes had the same sort of outcome, though in one a search found only a part of the path. Their r²SCAN+rVV10 barriers and other energies differed by a mean 0.018 eV (under 2%), and by at most 0.05 eV but for two reaction energies (0.13 and 0.28 eV), whose searches probably found different products. The other 2 weren't compared. RPBE has no dispersion term, so can put a state that dispersion binds, as it does a large adsorbed molecule, far too high. The methods' agreement is therefore also counted without it."], "members": [{"member": "F", "note": "Its own record lists a doubt.", "r²SCAN+rVV10": 0.18, "HSE06-D3(BJ)": 0.83, "rev-vdW-DF2": 0.25, "RPBE": 0.03}, {"member": "Cl", "note": "Its own record lists a doubt. Its path starts after some of the surface's atoms have changed their bonds, whose barrier wasn't calculated. It's to the lowest product found, which is at another bond or site than the path. The path's own is -1.06 eV in r²SCAN+rVV10. The lowest product also has Cu80–Cu88 formed, and Cu59–Cu80, Cu80–Cu87 and Cu80–Cu92 parted, which its energy includes.", "r²SCAN+rVV10": -1.06, "HSE06-D3(BJ)": -0.85, "rev-vdW-DF2": -1.0, "RPBE": -0.98}, {"member": "Br", "note": "Its own record lists a doubt. Its path starts after some of the surface's atoms have changed their bonds, whose barrier wasn't calculated.", "r²SCAN+rVV10": -1.36, "HSE06-D3(BJ)": -1.25, "rev-vdW-DF2": -1.32, "RPBE": -1.27}], "agreement": {"margin": 0.03, "all methods but RPBE": {"on_each_member's_sign": {"agree": 3, "disagree": 0}, "on_each_pair's_order": {"agree": 3, "disagree": 0}}, "all methods": {"on_each_member's_sign": {"agree": 2, "disagree": 0, "too_close_to_tell": 1}, "on_each_pair's_order": {"agree": 3, "disagree": 0}}, "HSE06-D3(BJ) against r²SCAN+rVV10": {"on_each_member's_sign": {"agree": 3, "disagree": 0}, "on_each_pair's_order": {"agree": 3, "disagree": 0}, "mean_difference": 0.323, "mean_absolute_difference_as_percent_of_the_mean_size": 37.3, "mean_absolute_difference_in_changes_between_members_as_percent_of_their_mean_size": 35.1}, "rev-vdW-DF2 against r²SCAN+rVV10": {"on_each_member's_sign": {"agree": 3, "disagree": 0}, "on_each_pair's_order": {"agree": 3, "disagree": 0}, "mean_difference": 0.0567, "mean_absolute_difference_as_percent_of_the_mean_size": 6.5, "mean_absolute_difference_in_changes_between_members_as_percent_of_their_mean_size": 1.9}, "RPBE against r²SCAN+rVV10": {"on_each_member's_sign": {"agree": 2, "disagree": 0, "too_close_to_tell": 1}, "on_each_pair's_order": {"agree": 3, "disagree": 0}, "mean_difference": 0.00667, "mean_absolute_difference_as_percent_of_the_mean_size": 12.3, "mean_absolute_difference_in_changes_between_members_as_percent_of_their_mean_size": 15.6}}}, {"quantity": "the adsorption energy, in eV", "methods_and_checks": ["Plane-wave PAW DFT on slabs in VASP 6.6.1, with no zero-point terms. A learned potential proposed the structures, r²SCAN+rVV10 converged them, and any other method is a single point on those. This sort of step hasn't been checked against measurements. Where 17 saddles from the same search were set against experiments, mostly for small molecules on silicon and metals, r²SCAN+rVV10's energy from the gas was off by 0.38 eV on average (70% of their mean size), and too low in 16. These checks, and any counts of repeated searches, are from calculations in our DFT code, another code. The quickest 26 of 28 steps that were searched afresh in both codes had the same sort of outcome, though in one a search found only a part of the path. Their r²SCAN+rVV10 barriers and other energies differed by a mean 0.018 eV (under 2%), and by at most 0.05 eV but for two reaction energies (0.13 and 0.28 eV), whose searches probably found different products. The other 2 weren't compared. RPBE has no dispersion term, so can put a state that dispersion binds, as it does a large adsorbed molecule, far too high. The methods' agreement is therefore also counted without it."], "members": [{"member": "Cl", "note": "Its own record lists a doubt. Its path starts after some of the surface's atoms have changed their bonds, whose barrier wasn't calculated.", "r²SCAN+rVV10": -0.47, "HSE06-D3(BJ)": -0.54, "rev-vdW-DF2": -0.41, "RPBE": 0.01}, {"member": "Br", "note": "Its own record lists a doubt. Its path starts after some of the surface's atoms have changed their bonds, whose barrier wasn't calculated.", "r²SCAN+rVV10": -0.86, "HSE06-D3(BJ)": -0.99, "rev-vdW-DF2": -0.79, "RPBE": -0.27}], "agreement": {"margin": 0.03, "all methods but RPBE": {"on_each_member's_sign": {"agree": 2, "disagree": 0}, "on_each_pair's_order": {"agree": 1, "disagree": 0}}, "all methods": {"on_each_member's_sign": {"agree": 1, "disagree": 0, "too_close_to_tell": 1}, "on_each_pair's_order": {"agree": 1, "disagree": 0}}, "HSE06-D3(BJ) against r²SCAN+rVV10": {"on_each_member's_sign": {"agree": 2, "disagree": 0}, "on_each_pair's_order": {"agree": 1, "disagree": 0}, "mean_difference": -0.1, "mean_absolute_difference_as_percent_of_the_mean_size": 15.0, "mean_absolute_difference_in_changes_between_members_as_percent_of_their_mean_size": 15.4}, "rev-vdW-DF2 against r²SCAN+rVV10": {"on_each_member's_sign": {"agree": 2, "disagree": 0}, "on_each_pair's_order": {"agree": 1, "disagree": 0}, "mean_difference": 0.065, "mean_absolute_difference_as_percent_of_the_mean_size": 9.8, "mean_absolute_difference_in_changes_between_members_as_percent_of_their_mean_size": 2.6}, "RPBE against r²SCAN+rVV10": {"on_each_member's_sign": {"agree": 1, "disagree": 0, "too_close_to_tell": 1}, "on_each_pair's_order": {"agree": 1, "disagree": 0}, "mean_difference": 0.535, "mean_absolute_difference_as_percent_of_the_mean_size": 80.5, "mean_absolute_difference_in_changes_between_members_as_percent_of_their_mean_size": 28.2}}}]}